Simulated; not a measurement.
{"formula": "K3La3CeS8", "space_group": "R-3m", "property": "band gap", "method": {"name": "HSE06, without phonons or spin–orbit coupling, but for the values that name the coupling", "program": "dft", "known_error": "In our three tests on gaps that end in an empty f level, HSE06 without spin–orbit coupling lay 0 to 1.1 eV above the measured optical gap."}, "notes": ["Coordinates of k are in the reciprocal axes of the conventional cell.", "The remaining notes are on the crystal's structure and ground state.", "r²SCAN leaves the 4f electron of trivalent Ce at the Fermi level, which can make an insulator a metal. A partly filled 4f shell has several states in r²SCAN, and a calculation can end in one that is up to 0.1 eV per atom above the lowest."], "caution": "The crystal's structure or ground state is in some doubt; see the notes after the results.", "structure": {"cell": {"a": 8.463, "c": 21.867}, "sites": [["K", "9d", 0.5, 0, 0.5], ["La", "9e", 0.5, 0, 0], ["Ce", "3a", 0, 0, 0], ["S", "6c", 0, 0, 0.2628], ["S", "18h", 0.1584, 0.8416, 0.0669]], "relaxed_in": "r²SCAN+rVV10", "starting_structure": "a calculated one from the Alexandria database"}, "values": {"band_gap_eV": 2.69, "gap_type": "indirect", "valence_top_at": "zone-boundary point k = (0, 0.5, 1)", "conduction_bottom_at": "zone-boundary point k = (0, 0, 1.5)", "least_direct_gap_eV": 2.74, "least_direct_gap_at": "zone-boundary point k = (0, 0.5, 1)", "band_gap_with_spin_orbit_eV": 2.6}, "ground_state": {"method": "r²SCAN+rVV10", "program": "dft", "energy_above_hull_meV_per_atom": 39, "band_gap_eV": 1.63, "magnetic_order": "none"}, "notes_on_the_results": {"notes": ["The gap with spin–orbit coupling is HSE06's, less the 0.09 eV that the coupling takes from the gap in r²SCAN on this structure.", "The remaining notes are on the crystal's structure and ground state.", "Its Ce comes out tetravalent, with no moment, which is doubtful in a compound without N, O, F or Cl: in our tests Ce was trivalent in all 30 such compounds that had a gap and a measured structure, though most of their formulas ask for that. So the real crystal, if it exists, may have moments on Ce, and then a narrower gap or none, whatever the method's usual error."]}, "run_times": {"this_property": ["HSE06 single point with band energies (15 atoms, 3×3×3 k-mesh, bands at 3 k-points): 2.0 min on 16 vCPUs (Intel Xeon).", "r²SCAN single point, 2 runs (15 atoms): 8 s (3×3×3 k-mesh) and 21 s (108 k-points) on 4 vCPUs (Intel Xeon).", "r²SCAN single point with band energies (15 atoms, 3×3×3 k-mesh, bands at 35 k-points): 9 s on 16 vCPUs (Intel Xeon).", "r²SCAN single point with band energies (15 atoms, 3×3×3 k-mesh, bands at 25 k-points): 25 s on 4 vCPUs (Intel Xeon).", "r²SCAN+SOC single point with band energies (15 atoms, 3×3×3 k-mesh, with a search for the band edges over many further k-points): 13 s on 16 vCPUs (Intel Xeon).", "Together these used 42 vCPU-minutes.", "Of these, the runs added for a study of the band edges with spin–orbit coupling (methods run: r²SCAN, r²SCAN+SOC) used 9.5 vCPU-minutes.", "A calculation may also rest on runs that weren't added for it."]}}